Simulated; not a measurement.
{"formula": "KGdTeSe", "space_group": "R3m", "property": "relaxed structure and formation energy", "method": {"name": "r²SCAN+rVV10", "program": "dft"}, "notes": ["A learned potential took the relaxation's first steps, and DFT finished it. No distortion of lower symmetry was looked for, except any that an order of spins or orbitals brings, so the crystal may be unstable against one.", "The values with spin–orbit coupling rest on a further run, with no atom moved and the spins started along c. All the others leave it out.", "The hull is built from a list of measured and predicted phases of these elements, in the same method. Most of those were relaxed by a learned potential and then loosely by DFT, which in a few left the potential's cell as it was.", "Our list of phases has no other structure of this formula, so none was compared.", "Its gap is called direct or indirect in the zone of the magnetic cell, which is twice as large as the crystal's primitive cell and folds its bands.", "The gap in r²SCAN+rVV10 is typically 20 to 30% too narrow, by our tests.", "With spin–orbit coupling a gap in r²SCAN+rVV10 is usually too narrow, so it needn't be nearer the real one than the gap without.", "r²SCAN+rVV10 can choose the wrong magnetic order, or give one to a crystal that really has none."], "structure": {"cell": {"a": 4.352, "c": 23.537}, "sites": [["K", "3a", 0, 0, 0], ["Gd", "3a", 0, 0, 0.4893], ["Te", "3a", 0, 0, 0.233], ["Se", "3a", 0, 0, 0.7588]], "relaxed_in": "r²SCAN+rVV10", "before_relaxation": {"source": "a calculated one from the Open Quantum Materials Database", "space_group": "R3m", "cell": {"a": 4.381, "c": 24}, "sites": [["K", "3a", 0, 0, 0], ["Gd", "3a", 0, 0, 0.4899], ["Te", "3a", 0, 0, 0.2324], ["Se", "3a", 0, 0, 0.7604]]}}, "values": {"formation_energy_eV_per_atom": -1.818, "energy_above_hull_meV_per_atom": 13, "cohesive_energy_eV_per_atom": 4.42, "band_gap_eV": 1.71, "gap_is_direct": false, "least_direct_gap_eV": 1.82, "density_g_per_cm3": 5.2, "volume_Å3_per_atom": 32.17, "magnetic_order": "antiferromagnetic", "kind_of_order_is_decided_in_this_method": true, "net_moment_μB_per_formula_unit": 0.0, "formation_energy_with_spin_orbit_eV_per_atom": -1.814, "band_gap_with_spin_orbit_eV": 1.49, "dimensions_of_bonding": 3, "is_polar": true, "nearest_neighbours_Å": {"Gd–Se": 2.93, "Gd–Te": 3.1, "K–Se": 3.32}, "neighbours": {"K": "3 Se at 3.32 Å and 3 Te at 3.45 Å [KSe₃Te₃ octahedron, angles 78 to 100°]", "Gd": "3 Se at 2.93 Å and 3 Te at 3.10 Å [GdSe₃Te₃ octahedron, angles 87 to 96°]", "Te": "3 Gd at 3.10 Å and 3 K at 3.45 Å", "Se": "3 Gd at 2.93 Å and 3 K at 3.32 Å"}, "lowest_mixture_of_other_formulas": [{"formula": "KGdSe2", "space_group": "R-3m", "share_of_atoms": 0.5, "formation_energy_eV_per_atom": -2.023, "structure_is_by_analogy": true}, {"formula": "KGdTe2", "space_group": "R-3m", "share_of_atoms": 0.5, "formation_energy_eV_per_atom": -1.638, "structure_is_from": "the Materials Project"}], "energy_above_that_mixture_meV_per_atom": 13}, "notes_on_the_results": {"notes": ["Through its 3 Te and 3 Se, Gd shares edges with 6 Gd. That count leaves out K.", "The formation energy is relative to bcc K, ferromagnetic hcp Gd, trigonal Te and trigonal Se."], "on_the_method": {"known_error": "On compounds with a large volume per atom in our tests, it missed measured formation enthalpies by 0.06 eV per atom and volumes by 1.7% on average. Its competing phases and elements may have used any of our builds. Put on one zero, their energies agreed within 0.13 meV per atom in nine of ten, but about one magnetic run in fifty ended in another state."}}, "run_times": {"relaxation_and_ground_state": ["The learned potential PET-OMat, first guess at the structure, which DFT may not use (4 atoms): 9 s on 4 vCPUs (Intel Xeon).", "r²SCAN+rVV10 single point, 10 runs (spin-polarised): from 8 s (4 atoms, 81 k-points) to 22 s (4 atoms, 338 k-points) on 4 vCPUs (Intel Xeon), summing to 2.4 min.", "r²SCAN+rVV10 single point (8 atoms, 196 k-points, spin-polarised): 6 s on 16 vCPUs (AMD EPYC).", "r²SCAN+rVV10 relaxation (4 atoms, 81 k-points, spin-polarised, 5 steps): 41 s on 4 vCPUs (Intel Xeon).", "r²SCAN+rVV10 single point with band energies, 2 runs (8 atoms, 196 k-points, spin-polarised): 10 s (bands at 29 k-points) and 75 s (bands at 100 k-points) on 16 vCPUs.", "r²SCAN+rVV10 single point with band energies (8 atoms, 24 k-points, bands at 10 k-points, spin-polarised): 16 s on 4 vCPUs (Intel Xeon).", "r²SCAN+rVV10+SOC single point with band energies, 2 runs (8 atoms, 24 k-points): 8 s (bands at 10 k-points) and 15 s (with a search for the band edges over many further k-points) on 16 vCPUs.", "Together these used 44 vCPU-minutes."]}}